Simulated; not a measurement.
{"formula": "Ba10CuZn4W5O30", "space_group": "P-1", "property": "Bader charges", "method": {"name": "r²SCAN+U (U = 3 eV on Cu and 3 eV on W), with Bader's analysis of the density", "program": "our DFT code", "known_error": "In our tests on over 100 crystals, our DFT code's and VASP's mean charges of an element differed by 0.01 e in the median, and by about 0.3 e at most, in perchlorates, where our DFT code's match a calculation with all the electrons."}, "notes": ["A Bader charge is not an oxidation state: in a salt it's usually smaller, and in an alloy it also counts how the atoms share the space.", "Our own script averages the atoms' charges, and gives any maximum of the density on a bond between two like atoms of a non-metal or metalloid to those atoms.", "The values leave out spin–orbit coupling.", "The remaining notes are on the crystal's structure and ground state.", "In our tests on ten oxides and oxychlorides of divalent Cu, the gap in r²SCAN with a U missed measured ones by 0.4 eV on average, and was from 1.0 too narrow to 0.4 too wide.", "r²SCAN+U can choose the wrong magnetic order, or give one to a crystal that really has none.", "With a U, an order of the d orbitals can distort a crystal far more than it really does."], "caution": "The crystal's structure or ground state is in some doubt; see the notes after the results.", "values": {"mean_charges_e": {"Ba": 1.6, "Cu": 1.29, "Zn": 1.4, "W": 3.14, "O": -1.29}, "mean_basin_volumes_Å3": {"Ba": 21.1, "Cu": 9.1, "Zn": 8.8, "W": 8.4, "O": 12.5}}, "structure": {"cell": {"a": 5.754, "b": 9.9, "c": 12.817, "alpha": 97.73, "beta": 102.66, "gamma": 105.66}, "sites": [["Ba", "2i", 0.0487, 0.4497, 0.65], ["Ba", "2i", 0.1536, 0.349, 0.9501], ["Ba", "2i", 0.2551, 0.2495, 0.2495], ["Ba", "2i", 0.3506, 0.1498, 0.5502], ["Ba", "2i", 0.4503, 0.0497, 0.8507], ["Cu", "1a", 0, 0, 0], ["Zn", "2i", 0.197, 0.7994, 0.6], ["Zn", "2i", 0.3984, 0.5999, 0.1998], ["W", "1h", 0.5, 0.5, 0.5], ["W", "2i", 0.0993, 0.9002, 0.2996], ["W", "2i", 0.2908, 0.6995, 0.8999], ["O", "2i", 0.0403, 0.4404, 0.147], ["O", "2i", 0.0436, 0.9561, 0.652], ["O", "2i", 0.0517, 0.9479, 0.1569], ["O", "2i", 0.1421, 0.8456, 0.9488], ["O", "2i", 0.1467, 0.8527, 0.4421], ["O", "2i", 0.1723, 0.3591, 0.4531], ["O", "2i", 0.2299, 0.2405, 0.7475], ["O", "2i", 0.2422, 0.7564, 0.2521], ["O", "2i", 0.2425, 0.747, 0.7574], ["O", "2i", 0.3386, 0.652, 0.0424], ["O", "2i", 0.3554, 0.6436, 0.5478], ["O", "2i", 0.3888, 0.1611, 0.0539], ["O", "2i", 0.428, 0.0408, 0.3464], ["O", "2i", 0.4318, 0.5558, 0.8521], ["O", "2i", 0.4536, 0.5475, 0.3574]], "relaxed_in": "r²SCAN+U (U = 3 eV on Cu and 3 eV on W)", "starting_structure": "a calculated one from the Materials Project"}, "ground_state": {"method": "r²SCAN+U", "program": "our DFT code", "energy_above_hull_meV_per_atom": 4, "magnetic_order": "ferromagnetic", "kind_of_order_is_decided_in_this_method": false}, "notes_on_the_results": {"notes": ["The remaining notes are on the crystal's structure and ground state.", "The crystal's relaxation began in space group C2/m with 50 atoms in the primitive cell, and didn't keep that symmetry.", "The magnetic order is undecided, since the lowest states are too close to rank with confidence."]}, "run_times": {"this_property": ["Our DFT code, r²SCAN+U single point with Bader charges (50 atoms, 64 k-points, spin-polarised): 4.4 min on 16 vCPUs (AMD EPYC)."]}}